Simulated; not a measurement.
{"formula": "Hg3H2As2O8", "space_group": "C2/c", "property": "band gap", "method": {"name": "HSE06, without phonons or spin–orbit coupling, but for the values that name the coupling", "program": "dft", "known_error": "In our tests on 150 semiconductors to which it gave 1 to 4 eV, HSE06 missed the measured gap by 0.3 eV on average, and was up to about 1 eV too narrow in ionic ones."}, "notes": ["The change that spin–orbit coupling makes to the gap is from HSE06 made self-consistent with it.", "Coordinates of k are in the reciprocal axes of the conventional cell."], "structure": {"cell": {"a": 12.972, "b": 8.022, "c": 9.511, "beta": 126.44}, "sites": [["Hg", "4e", 0, 0.253, 0.25], ["Hg", "8f", 0.0698, 0.3505, 0.9162], ["H", "8f", 0.1476, 0.0389, 0.8282], ["As", "8f", 0.198, 0.0781, 0.6337], ["O", "8f", 0.1046, 0.0154, 0.6983], ["O", "8f", 0.1325, 0.2593, 0.5205], ["O", "8f", 0.1525, 0.3778, 0.1901], ["O", "8f", 0.1991, 0.0733, 0.0137]], "relaxed_in": "r²SCAN+rVV10", "starting_structure": "a calculated one from the Materials Project"}, "values": {"band_gap_eV": 3.48, "gap_type": "indirect", "valence_top_at": "zone-boundary point k = (1, 0, 0)", "conduction_bottom_at": "zone-boundary point k = (0.5, 0.5, −0.5)", "least_direct_gap_eV": 3.65, "least_direct_gap_at": "zone-boundary point k = (0.5, 0.5, −0.5)", "band_gap_with_spin_orbit_eV": 3.48, "least_direct_gap_with_spin_orbit_eV": 3.64}, "ground_state": {"method": "r²SCAN+rVV10", "program": "dft", "energy_above_hull_meV_per_atom": 4, "band_gap_eV": 2.69, "band_gap_with_spin_orbit_eV": 2.68, "magnetic_order": "none"}, "run_times": {"this_property": ["HSE06 single point with band energies, 2 runs (30 atoms): 20 s (12 k-points, bands at 1 k-point) and 44 s (3×3×3 k-mesh, bands at 6 k-points) on 16 vCPUs (AMD EPYC).", "HSE06+SOC single point with band energies (30 atoms, 12 k-points, bands at 1 k-point): 1.8 min on 32 vCPUs (AMD EPYC).", "Together these used 74 vCPU-minutes."]}}